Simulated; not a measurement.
{"material": "amorphous SiO₂/largely crystalline HfO₂ with an oxide layer of 75% Ta and 25% Gd", "family": "dipole layers between amorphous silica and largely crystalline hafnia", "design": {"dopant": "Gd", "codopant": "Ta", "share": 75}, "added_cations_1e14_per_cm2": {"Gd": 1.81, "Ta": 5.44}, "method": "Learned potentials made this structure. NEP89 quenched the two films, and PET-MAD relaxed them, and then, with every mass set to 25 u, melted the middle of the stack at 5000 K, held it at 3200 K for 4.5 ps, cooled it to 1400 K in 9 ps and then to 100 K, and relaxed it. r²SCAN in VASP at 420 eV (PAW, Γ point, dipole correction) then relaxed it for up to 12 steps, towards 0.12 eV/Å. Atoms tagged 0 stayed where the potentials put them, and those tagged 2 moved as one body. A threshold shift is the vacuum step of a blank, which is the same stack with a layer of HfO₂, less this stack's. The learned potential is poor for open 4f shells, so it melted Y in place of Gd, and only the DFT relaxation tells the two apart. There Gd is trivalent, with its 4f electrons held in the core, so their levels are left out of the gap. Our DFT code has no PAW file of Eu, Gd or Yb with 4f in the core, so VASP calculated these cells. The undoped ones are our DFT code's.", "check_against_measurements": "This method missed its check: for six elements, differences between mean shifts were 0.32 V off, where 0.25 was allowed and predicting no change gives 0.44. That supports a large change's direction, and not its size. The other quantities are unchecked. Measured with Gd alone, in other stacks: about −0.35 V from a cap of unknown dose, though +0.11 V without the gate's silicon overlayer (Caraveo-Frescas et al., Applied Physics Letters, 2012).", "limits": "There is no silicon channel, gate metal or fixed charge, and the layer was put at the interface by hand. The potentials have no explicit long-range electrostatics. PET-MAD's energies favour large dipoles more than r²SCAN's do, so it probably exaggerates differences between layers. The slab's free faces can set its gap. The melt's height is fixed by an assumed volume for each oxide, which the added thickness mostly repeats.", "note": "This is one small glass. Its step scatters from glass to glass by 0.6 to 1.2 V, depending on the layer, so only the mean of many is a prediction. A state's shares are of its weight inside VASP's PAW spheres, and another division would give other shares.", "zero_of_the_shifts": "The blank only adds HfO₂ to HfO₂, which should shift nothing, yet its vacuum step lies 0.26 ± 0.05 V from that of the stack with no layer, for an unknown cause. So the zero of these shifts is unsure by about that much, and those from the blank were mostly more negative than the measured ones. This layer's mean shift is negative from the blank and positive from the stack with no layer, so the calculation doesn't show which way it moves a threshold.", "threshold_shift_of_all_cells_V": {"mean": -0.2, "standard_error": 0.069, "cells": 125, "mean_from_the_stack_with_no_layer": 0.067}, "r2SCAN": {"vacuum_step_hafnia_less_silica_eV": -0.764, "slab_gap_eV": 3.449, "highest_filled_state_shares": {"O": 0.91, "Si": 0.0, "Hf": 0.08, "Ta": 0.01, "Gd": 0.0}, "lowest_empty_state_shares": {"O": 0.14, "Si": 0.01, "Hf": 0.02, "Ta": 0.83, "Gd": 0.0}, "threshold_shift_V": -1.235, "largest_force_left_eV_per_angstrom": 0.098, "dopants": {"Gd": {"effective_coordination_number": 4.45, "oxygen_bond_angstrom": 2.243, "share_of_its_oxygens_on_Si": 0.1, "share_of_its_oxygens_on_Hf": 0.5}, "Ta": {"effective_coordination_number": 4.82, "oxygen_bond_angstrom": 1.932, "share_of_its_oxygens_on_Si": 0.24, "share_of_its_oxygens_on_Hf": 0.48}}, "Si_O_Si_bridges": 44, "oxygens_on_one_Si": 8, "O_O_bonds": 0}, "HSE06_on_that_structure": {"slab_gap_eV": 4.446}, "structure_from_the_learned_potentials": {"cell_angstrom": [10.5, 10.5, 30.0], "elements": "O O O O Si O O Si O O O Si O O Si O O Si O O O O O O O O O O Si O Si O Si O O Si O Si O O O O Si O Si O O Si O O Si Si Si O O Si O O O O O Si Si O Si Si O Si Si Si O O O O O O O O O O O Hf Hf O Hf Hf O O O O O O O O O O O O O Hf O Hf O Hf O O O Hf O O O O Hf O O O O O Hf O Hf O Hf Hf Hf Hf Hf Hf Hf Hf O O O Hf Hf O O Hf O O O Hf O Hf Ta Ta Ta O O O O Gd Ta O O O O O O O Ta Ta O O O O O Gd O O", "tags": "10111101010011110011001101001001100010001001010101010111000000010100100111211111222121211122212122222212121112221111221211211111212212222222111211111111111111111111111111", "positions_angstrom": [[1.241, 1.715, 10.272], [8.316, 8.392, 5.634], [4.478, 4.076, 12.332], [1.874, 7.413, 14.144], [2.685, 2.271, 10.776], [8.071, 4.813, 12.122], [6.318, 6.711, 5.455], [4.349, 2.603, 13.054], [1.421, 1.264, 5.709], [6.337, 1.074, 10.33], [6.534, 1.057, 6.134], [5.37, 5.598, 6.147], [4.193, 9.809, 10.393], [4.274, 5.439, 10.019], [8.11, 9.049, 11.729], [10.461, 3.971, 12.584], [9.181, 1.003, 5.775], [1.27, 0.757, 9.006], [7.145, 10.216, 12.304], [8.276, 2.163, 11.954], [0.269, 9.429, 5.91], [5.67, 9.144, 5.942], [7.601, 7.516, 11.997], [3.189, 7.561, 9.215], [2.613, 5.385, 7.75], [9.924, 6.595, 12.731], [7.86, 4.992, 8.311], [8.038, 2.604, 7.492], [3.483, 4.849, 11.313], [3.978, 0.631, 5.91], [2.709, 4.539, 6.366], [9.166, 6.237, 10.216], [2.868, 8.85, 10.208], [3.137, 3.019, 6.663], [5.168, 0.045, 8.207], [8.206, 8.943, 8.534], [1.592, 9.733, 9.646], [0.126, 0.5, 6.293], [1.202, 4.577, 5.774], [2.591, 0.856, 8.079], [2.428, 3.838, 10.629], [9.595, 8.329, 7.956], [6.825, 8.054, 6.217], [2.466, 5.722, 12.246], [2.78, 1.459, 6.578], [3.976, 1.89, 9.872], [8.992, 4.563, 5.972], [8.622, 6.296, 11.755], [10.44, 6.802, 5.981], [5.77, 1.874, 12.8], [10.389, 5.257, 6.454], [2.997, 8.413, 13.365], [3.793, 6.082, 8.591], [9.436, 9.283, 12.645], [9.413, 3.666, 10.139], [6.902, 1.26, 11.846], [3.939, 5.173, 5.478], [8.042, 10.459, 7.969], [7.034, 8.044, 7.846], [0.086, 0.824, 7.905], [4.993, 6.322, 7.548], [9.786, 8.22, 6.34], [7.77, 4.099, 6.962], [8.276, 9.117, 10.127], [9.235, 4.966, 9.181], [4.919, 0.576, 9.698], [6.305, 4.276, 6.303], [5.329, 0.082, 6.584], [9.078, 3.562, 11.737], [7.97, 1.132, 6.857], [10.423, 5.112, 8.089], [2.564, 8.496, 11.793], [7.001, 6.884, 20.492], [9.894, 3.428, 20.929], [5.691, 6.992, 24.49], [9.877, 8.688, 18.904], [4.443, 3.414, 20.869], [2.484, 1.442, 19.638], [4.584, 10.443, 20.88], [3.696, 1.875, 17.387], [8.454, 1.74, 22.728], [1.734, 8.737, 24.117], [4.32, 10.488, 23.018], [9.953, 5.414, 18.842], [9.568, 3.49, 23.017], [5.911, 5.021, 20.306], [5.732, 5.235, 22.534], [2.698, 9.692, 14.448], [1.062, 7.07, 17.085], [6.7, 3.273, 16.352], [8.133, 6.986, 24.543], [2.882, 10.488, 24.541], [3.205, 5.238, 22.729], [3.94, 2.525, 14.58], [0.441, 6.99, 24.489], [5.466, 2.99, 18.692], [5.691, 3.488, 24.492], [0.484, 8.736, 22.532], [2.882, 3.488, 24.545], [1.733, 5.238, 24.117], [8.133, 10.487, 24.541], [6.986, 8.737, 24.118], [1.214, 1.752, 15.719], [1.734, 1.736, 24.117], [4.492, 7.138, 20.822], [0.482, 5.238, 22.531], [10.155, 10.468, 20.823], [0.638, 8.548, 20.434], [7.42, 8.763, 18.815], [3.205, 1.739, 22.728], [8.456, 8.737, 22.728], [8.453, 5.239, 22.727], [8.487, 7.016, 19.065], [7.068, 3.483, 20.7], [4.163, 5.289, 18.924], [9.277, 4.077, 16.466], [8.132, 3.489, 24.544], [5.732, 1.73, 22.535], [3.43, 7.166, 19.089], [0.481, 1.729, 22.533], [2.974, 1.08, 15.611], [7.334, 0.182, 20.587], [6.984, 1.736, 24.119], [5.982, 8.808, 20.358], [3.575, 10.49, 18.795], [3.356, 3.38, 18.895], [0.618, 1.889, 20.382], [0.508, 5.131, 20.496], [4.319, 3.489, 23.021], [5.972, 1.839, 20.453], [2.882, 6.988, 24.542], [5.733, 8.736, 22.534], [2.327, 9.061, 19.557], [9.57, 10.489, 23.016], [6.985, 5.238, 24.119], [3.205, 8.738, 22.728], [0.442, 3.49, 24.487], [4.32, 6.99, 23.018], [5.692, 10.489, 24.49], [0.441, 10.488, 24.489], [4.745, 8.656, 18.744], [8.673, 10.401, 19.138], [7.051, 5.384, 18.517], [9.57, 6.989, 23.016], [1.933, 8.416, 16.032], [0.871, 5.568, 13.296], [0.242, 5.323, 17.026], [3.541, 7.621, 16.659], [5.548, 0.592, 18.756], [1.74, 6.722, 20.152], [10.116, 1.418, 18.698], [9.765, 1.951, 16.523], [5.974, 1.648, 17.154], [8.898, 0.876, 14.845], [7.775, 1.01, 17.579], [6.313, 6.169, 15.804], [1.646, 4.29, 17.67], [0.083, 9.132, 15.619], [1.826, 3.692, 20.244], [8.823, 6.476, 16.973], [9.137, 9.607, 14.536], [7.433, 5.069, 16.714], [9.747, 6.978, 20.875], [3.091, 1.842, 12.281], [0.765, 5.174, 15.068], [4.508, 8.029, 13.685], [7.618, 8.788, 15.084], [5.529, 8.255, 15.546], [2.464, 9.999, 17.03], [5.258, 0.314, 16.018]]}, "structure_after_r2SCAN": {"cell_angstrom": [10.5, 10.5, 30.0], "elements": "O O O O Si O O Si O O O Si O O Si O O Si O O O O O O O O O O Si O Si O Si O O Si O Si O O O O Si O Si O O Si O O Si Si Si O O Si O O O O O Si Si O Si Si O Si Si Si O O O O O O O O O O O Hf Hf O Hf Hf O O O O O O O O O O O O O Hf O Hf O Hf O O O Hf O O O O Hf O O O O O Hf O Hf O Hf Hf Hf Hf Hf Hf Hf Hf O O O Hf Hf O O Hf O O O Hf O Hf Ta Ta Ta O O O O Gd Ta O O O O O O O Ta Ta O O O O O Gd O O", "tags": "10111101010011110011001101001001100010001001010101010111000000010100100111211111222121211122212122222212121112221111221211211111212212222222111211111111111111111111111111", "positions_angstrom": [[1.248, 1.675, 10.3], [8.316, 8.392, 5.634], [4.474, 4.031, 12.342], [1.741, 7.283, 14.0], [2.697, 2.228, 10.791], [8.001, 4.687, 12.025], [6.318, 6.711, 5.455], [4.369, 2.558, 13.071], [1.421, 1.264, 5.709], [6.327, 0.964, 10.348], [6.534, 1.057, 6.134], [5.37, 5.598, 6.147], [4.151, 9.749, 10.378], [4.296, 5.434, 10.009], [8.038, 8.93, 11.697], [10.431, 3.87, 12.447], [9.181, 1.003, 5.775], [1.27, 0.757, 9.006], [7.116, 10.111, 12.318], [8.285, 2.044, 11.882], [0.269, 9.429, 5.91], [5.67, 9.144, 5.942], [7.498, 7.401, 11.94], [3.172, 7.544, 9.155], [2.613, 5.385, 7.75], [9.79, 6.459, 12.811], [7.86, 4.992, 8.311], [8.038, 2.604, 7.492], [3.513, 4.811, 11.291], [3.978, 0.631, 5.91], [2.709, 4.539, 6.366], [9.183, 6.197, 10.248], [2.818, 8.812, 10.141], [3.137, 3.019, 6.663], [5.168, 0.045, 8.207], [8.206, 8.943, 8.534], [1.565, 9.716, 9.588], [0.126, 0.5, 6.293], [1.202, 4.577, 5.774], [2.591, 0.856, 8.079], [2.476, 3.791, 10.587], [9.595, 8.329, 7.956], [6.825, 8.054, 6.217], [2.45, 5.679, 12.157], [2.78, 1.459, 6.578], [3.983, 1.833, 9.892], [8.992, 4.563, 5.972], [8.552, 6.194, 11.761], [10.44, 6.802, 5.981], [5.788, 1.832, 12.788], [10.389, 5.257, 6.454], [2.904, 8.252, 13.22], [3.793, 6.082, 8.591], [9.418, 9.106, 12.534], [9.371, 3.6, 10.049], [6.902, 1.163, 11.854], [3.939, 5.173, 5.478], [8.042, 10.459, 7.969], [7.034, 8.044, 7.846], [0.086, 0.824, 7.905], [4.993, 6.322, 7.548], [9.786, 8.22, 6.34], [7.77, 4.099, 6.962], [8.203, 9.068, 10.113], [9.235, 4.966, 9.181], [4.907, 0.513, 9.71], [6.305, 4.276, 6.303], [5.329, 0.082, 6.584], [9.044, 3.457, 11.642], [7.97, 1.132, 6.857], [10.423, 5.112, 8.089], [2.445, 8.393, 11.675], [6.823, 6.497, 20.183], [9.744, 3.041, 20.619], [5.522, 6.594, 24.17], [9.712, 8.314, 18.627], [4.3, 3.026, 20.567], [2.328, 1.069, 19.396], [4.42, 10.032, 20.579], [3.562, 1.57, 17.187], [8.284, 1.342, 22.407], [1.564, 8.339, 23.796], [4.15, 10.09, 22.697], [9.74, 5.026, 18.574], [9.398, 3.092, 22.696], [5.76, 4.63, 19.966], [5.562, 4.837, 22.214], [2.626, 9.514, 14.277], [0.958, 6.803, 16.949], [6.65, 2.969, 16.109], [7.963, 6.588, 24.222], [2.712, 10.09, 24.22], [3.035, 4.841, 22.408], [3.959, 2.403, 14.593], [0.271, 6.592, 24.168], [5.358, 2.696, 18.44], [5.522, 3.09, 24.171], [0.314, 8.338, 22.211], [2.712, 3.09, 24.224], [1.563, 4.84, 23.796], [7.963, 10.089, 24.22], [6.816, 8.339, 23.797], [1.133, 1.492, 15.419], [1.564, 1.338, 23.796], [4.32, 6.777, 20.521], [0.312, 4.841, 22.21], [9.985, 10.071, 20.531], [0.479, 8.15, 20.132], [7.263, 8.402, 18.556], [3.035, 1.341, 22.407], [8.286, 8.339, 22.407], [8.283, 4.841, 22.406], [8.325, 6.661, 18.803], [6.937, 3.13, 20.4], [3.983, 4.93, 18.652], [9.198, 3.861, 16.052], [7.963, 3.092, 24.224], [5.562, 1.332, 22.214], [3.256, 6.816, 18.81], [0.312, 1.331, 22.212], [2.898, 0.844, 15.399], [7.177, -0.182, 20.296], [6.815, 1.338, 23.798], [5.823, 8.42, 20.071], [3.446, 10.143, 18.594], [3.205, 3.034, 18.667], [0.48, 1.51, 20.117], [0.345, 4.734, 20.193], [4.149, 3.091, 22.7], [5.866, 1.486, 20.177], [2.712, 6.59, 24.221], [5.563, 8.338, 22.214], [2.165, 8.678, 19.261], [9.4, 10.091, 22.695], [6.815, 4.84, 23.798], [3.035, 8.34, 22.407], [0.272, 3.092, 24.166], [4.15, 6.592, 22.697], [5.522, 10.091, 24.17], [0.271, 10.09, 24.168], [4.599, 8.304, 18.468], [8.538, 10.03, 18.882], [6.892, 5.059, 18.185], [9.4, 6.591, 22.695], [1.804, 8.169, 15.877], [0.837, 5.453, 13.178], [0.11, 5.068, 16.803], [3.396, 7.301, 16.442], [5.387, 0.287, 18.502], [1.563, 6.334, 19.842], [9.992, 1.029, 18.446], [9.7, 1.715, 16.323], [5.863, 1.359, 16.912], [8.752, 0.651, 14.678], [7.632, 0.683, 17.376], [6.23, 5.883, 15.454], [1.439, 3.944, 17.474], [-0.022, 8.95, 15.549], [1.675, 3.307, 19.998], [8.72, 6.215, 16.72], [9.051, 9.382, 14.419], [7.343, 4.787, 16.383], [9.583, 6.59, 20.571], [3.097, 1.808, 12.297], [0.855, 4.946, 14.91], [4.398, 7.782, 13.5], [7.534, 8.531, 14.918], [5.422, 8.0, 15.395], [2.389, 9.756, 16.803], [5.136, 0.028, 15.762]]}, "run_times": ["melt and quench of 2 cells with the learned potential PET-MAD, 64 runs (170 atoms): 2,797 to 6,468 s each on 4 vCPUs (AMD EPYC, Intel Xeon).", "r²SCAN relaxation in VASP, 127 runs (170 atoms): 1,144 to 11,300 s each on 16 vCPUs (AMD EPYC, Intel Xeon).", "HSE06 single point in VASP, 4 runs (170 atoms): 1,618 to 2,633 s each on 16 vCPUs (AMD EPYC)."]}